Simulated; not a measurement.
{"formula": "SmTe", "space_group": "Fm-3m", "property": "the elastic constants, and the bulk, shear and Young's moduli", "method": {"name": "small strains, starting from the crystal as relaxed in RPBE", "program": "our DFT code", "run_in": "RPBE", "as_run": ["Our DFT code strained the relaxed crystal, in RPBE."], "in_general": "The cell is strained slightly along each independent direction, its atoms are relaxed, and the elastic constants are read from the stresses, in the ground state's own method and magnetic order. The moduli are Hill's means for a dense polycrystal at 0 K. They say how a perfect crystal gives at first, and nothing of when it yields or breaks. Our DFT code, VASP or ABINIT gives the forces and stresses, and our own scripts fit the constants to them. Outside our DFT code they also relax the atoms, and they correct VASP's stress for its cutoff.", "caveats": ["The ground state's runs didn't search the filling of the open d or f shell, so a state of lower energy, perhaps with a gap, may have been missed.", "Its ground states have the 4f electrons of Sm in the valence, without multiplets, so a moment is a spin moment alone. The real Sm²⁺ ion has no moment in its ground state, since its orbital moment cancels its spin. So the magnetic order here isn't real, though in our tests with r²SCAN+U it moved the gap by 0.5 eV."]}, "notes": ["Our DFT code strained the relaxed crystal, in RPBE."], "structure": {"cell": {"a": 6.615}, "sites": [["Sm", "4a", 0, 0, 0], ["Te", "4b", 0.5, 0.5, 0.5]], "relaxed_in": "RPBE", "starting_structure": "a measured one from the Crystallography Open Database"}, "values": {"bulk_modulus_in_GPa": 30, "shear_modulus_in_GPa": 22, "Young's_modulus_in_GPa": 52}, "notes_on_the_results": {"notes": ["Elastic constants in GPa (atoms relaxed under strains of about 2%): C₁₁ = 80.0, C₁₂ = 4.9, C₄₄ = 14.8.", "A polycrystal, by Hill's mean: bulk modulus 29.9 GPa, shear modulus 21.7 GPa, Young's modulus 52.4 GPa, Poisson's ratio 0.21."]}, "run_times": {"this_calculation": ["Our DFT code, RPBE relaxation in a fixed cell for the elastic constants, 2 runs (2 atoms, 18×18×18 k-mesh, spin-polarised, 1 step): 24 to 65 s each on 16 vCPUs.", "Our DFT code, RPBE relaxation in a fixed cell for the elastic constants (2 atoms, 18×18×18 k-mesh, spin-polarised, 1 step): 19 s on 4 vCPUs (AMD EPYC).", "Together these used 25 vCPU-minutes."]}}